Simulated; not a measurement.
{"formula": "Rb2LaReN4", "space_group": "I-4", "property": "refractive index and optical absorption", "method": {"name": "r²SCAN by independent particles, moved to HSE06's gap, without excitons, local fields, phonons or spin–orbit coupling", "program": "dft", "known_error": "In our tests on 54 crystals with direct gaps over 1.2 eV, it missed the refractive index measured below the gap by 3% on average, while Abbe numbers were about a quarter too high, and absorption near the edge was often only half the measured."}, "notes": ["If p, d or f levels of Re form a band edge, spin–orbit coupling mixes them, which can brighten a weak or forbidden transition, though not one that parity forbids, and can shrink the spread between polarisations. r²SCAN misplaces the f levels of La, so the transitions from or to them are unreliable.", "The onsets share the error of HSE06's gap. In our tests on 150 semiconductors to which it gave 1 to 4 eV, HSE06 missed the measured gap by 0.3 eV on average, and was up to about 1 eV too narrow in ionic ones.", "The remaining notes are on the crystal's structure and ground state.", "The gap in r²SCAN is typically 20 to 30% too narrow, by our tests."], "values": {"refractive_index_at_long_wavelengths": 2.25, "electronic_permittivity": 5.04, "refractive_index_at_589_nm": 2.4, "refractive_index_at_589_nm_by_polarisation": {"across c": 2.42, "along c": 2.35}, "birefringence_at_long_wavelengths": 0.057, "birefringence_at_589_nm": 0.075, "abbe_number": 9.7, "onset_of_direct_absorption_at_1_per_μm_eV": 3.0, "onset_above_band_gap_eV": 0.12, "onset_of_direct_absorption_at_10_per_μm_eV": 3.42, "direct_absorption_at_589_nm_per_μm": 0, "efficiency_of_an_ideal_solar_cell_0.5_μm_thick_by_direct_absorption_percent": 4.4}, "structure": {"cell": {"a": 6.351, "c": 8.517}, "sites": [["Rb", "2a", 0, 0, 0], ["Rb", "2c", 0, 0.5, 0.25], ["La", "2b", 0, 0, 0.5], ["Re", "2d", 0, 0.5, 0.75], ["N", "8g", 0.1294, 0.3007, 0.631]], "relaxed_in": "r²SCAN", "starting_structure": "a calculated one from the Alexandria database"}, "ground_state": {"method": "r²SCAN", "program": "dft", "energy_above_hull_meV_per_atom": 0, "magnetic_order": "none"}, "notes_on_the_results": {"notes": ["Every transition is moved up by 0.64 eV, which makes the least direct gap 2.92 eV, as in HSE06. The band gap in HSE06 is 2.88 eV, and without phonons nothing is absorbed between the two.", "The transition across r²SCAN's least direct gap, at Γ, is weak: its Kane energy 2|p|²/m is 0.63 eV, as a mean over polarisations (0.94 across c and 0.00 along c). That is summed over the 2 transitions within about 0.03 eV of the lowest. The first transition at that point whose mean Kane energy is 1 eV or more lies 1.20 eV higher.", "Some polarisation reaches 1 per μm at 2.97 eV, and at 3.36 eV all of them do, a spread of 0.40 eV. By axis, it is first reached at 2.97 eV across c and 3.36 eV along c.", "Up to 10 eV, the mean ε₂, smoothed by 0.1 eV, has 5 peaks, of which the lowest in energy and the most prominent are 7.4 at 4.0 eV, 5.6 at 5.2 eV, 5.6 at 7.4 eV and 4.5 at 8.6 eV.", "Sunlight (AM1.5G) offers 2.5 mA/cm² above the band gap of 2.88 eV, of which a film 500 nm thick on a mirror, with no reflection at its front, absorbs 1.9. With only the radiative loss of a perfect absorber with that gap, a film's efficiency would be 4.4%."]}, "run_times": {"this_property": ["HSE06 single point with band energies (8 atoms, 4×4×4 k-mesh, bands at 1 k-point): 9 s on 16 vCPUs (Intel Xeon).", "r²SCAN single point with independent-particle optics (8 atoms, 5×5×5 k-mesh, 82 bands, k·p interpolation between the k-points): 30 s on 4 vCPUs (Intel Xeon).", "r²SCAN single point with independent-particle optics (8 atoms, 5×5×5 k-mesh, 1 k-point for the optics, 31 empty bands): 16 s on 4 vCPUs (Intel Xeon).", "Together these used 5.5 vCPU-minutes."]}}